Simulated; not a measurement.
{"film": "amorphous As₂Se₃", "guest": "Rb", "charge": "+1", "method": "Plane-wave PAW DFT in our DFT code, at Γ, in fixed periodic cells with one added atom of the guest. Many starts were proposed by a learned potential, and r²SCAN found every structure here, with a cutoff of 330 eV, coarse grids and a held total spin. Energies are single points at those structures, with a free spin and the program's search for lower electronic states, in r²SCAN, r²SCAN+rVV10 and PBEsol at 570 eV, and in HSE06 and DD-PBE0 at 510 eV. (The cutoffs are smooth, and the program's warnings quote their upper ends, 10% higher.) Another method may prefer another site, spin or path than r²SCAN's. DD-PBE0 is PBE0 with 1/ε∞ of exact exchange, here 0.13. A full shell with a wide gap was tested for a magnetic state only in r²SCAN. There is no spin–orbit coupling, and no thermal or zero-point term. A cell's highest filled and lowest empty Kohn–Sham levels are given where they lie at the guest, shifted for its images, which can put them outside the gap.", "cells": "The film is modelled by 6 periodic cells, with no surface, which were chosen from 10 for a low energy and a wide gap. First a learned NEP potential quenched them from the melt at a median rate of about 0.5 K/ps under 0.3 GPa, and the learned PET-MAD-S 1.6 annealed those. r²SCAN, in an earlier build of our DFT code, then aged each by keeping whichever of over 100 local disturbances lowered it, and r²SCAN+rVV10 relaxed it to zero stress. This record uses 2 of them.", "check_against_measurements": "r²SCAN's barriers of Ag⁺ and Au⁺ are 33% and 23% under tracers' 0.89 and 1.15 eV in bulk glass (Süptitz and Willert, phys. stat. sol. (a), 1975). In the method's main check, which it missed, singly charged ions' barriers in SiO₂ and As₂Se₃ were about a quarter too low.", "known_errors": "Cells' barriers scatter by a median 21% of their mean. A missed chain leaves a barrier too high, and a missed site too low. Searched twice as hard from another seed, 11 barriers under 2.8 eV moved by a mean of 7% (37% at worst). Higher ones are usually too high: 11 moved by a mean of 12% (39% at worst), mostly downwards. The RPA, at r²SCAN's structures, differed from 113 full shells' barriers by a mean of 4%, and VASP's r²SCAN from 14 barriers by 1%. In cells four times as large, 9 barriers at charge +1 moved by a mean of 1.4%, and 3 other saddles weren't found again. Real films have rarer and deeper traps, and other defects, than a few small cells do.", "film_alone": {"atoms_in_a_cell": {"As": 42, "Se": 63}, "density_g_per_cm3": 4.47, "r²SCAN_permittivity_at_Γ_as_a_median_of_three_cells": {"static": 10.57, "optical": 7.47}, "gap_at_Γ_eV": {"r²SCAN": 1.52, "r²SCAN+rVV10": 1.5, "PBEsol": 1.23, "HSE06": 2.0, "DD-PBE0": 2.0}, "flaws_summed_over_these_cells": {"As with 4 bonds": 1, "Se with 3 bonds": 2, "Se with 1 bonds": 1}}, "definitions": "A cell's barrier is the highest top on the lowest chain of hops found that takes the guest from its lowest site to a site at least 10 Å away, and counts from the lowest site. The search, in r²SCAN, pulled the guest from the low sites in many directions, ran elastic bands between some of them, converged the saddles that mattered, and relaxed to both sides of each. The other methods were run only at the first site and r²SCAN's one or two highest tops, so they can miss their own highest. It's that atom's own barrier, with no field and no other defect. The charge is the whole cell's, and the barrier has no correction for its images. The film's strain energy is that of its atoms as they stand, with the guest taken away, over the untouched film. Its lasting change compares the last site with the first, each emptied and relaxed. Two of the film's atoms count as bonded up to 0.33 Å over their covalent radii's sum, unless both are Si, Ge, B or P and they share two or more N, O or C neighbours. A bond is listed as broken or made only if their distance also changes by over 0.5 Å, and a metal's contacts with metals, Si or Ge aren't listed.", "this_charge's_mean_energy_over_the_stablest_at_mid-gap_eV": {"r²SCAN": 0.0, "HSE06": 0.0}, "mean_barrier_eV": {"r²SCAN": 1.07, "r²SCAN+rVV10": 1.07, "PBEsol": 0.83, "HSE06": 1.04, "DD-PBE0": 1.01}, "methods_spread_percent_of_r²SCAN's": 22, "methods_agree_on_the_cells'_order": false, "rates": {"about": "log₁₀ of the rate a second of such a move, from each method's mean barrier, with an assumed prefactor of 10¹³ a second, no field, and the film and the charge unchanged. An error of 0.2 eV is 1.5 powers of ten at 400 °C.", "100 °C": {"r²SCAN": -1.5, "r²SCAN+rVV10": -1.5, "PBEsol": 1.8, "HSE06": -1.0, "DD-PBE0": -0.6, "r²SCAN's_slowest_and_fastest_cells": [-3.0, 0.0]}, "400 °C": {"r²SCAN": 5.0, "r²SCAN+rVV10": 5.0, "PBEsol": 6.8, "HSE06": 5.2, "DD-PBE0": 5.4, "r²SCAN's_slowest_and_fastest_cells": [4.1, 5.8]}}, "by_cell": {"cell 1": {"search": "61 pulls and 8 bands met 47 sites and 17 converged saddles, in 6,093 force calls, of which the last 4,070 gained little or nothing.", "barrier_eV": {"r²SCAN": 1.18, "r²SCAN+rVV10": 1.17, "PBEsol": 0.78, "HSE06": 1.17, "DD-PBE0": 1.08}, "r²SCAN": {"lowest_site": {"film's_bonds_changed": {"broken": {"As–Se": 3}, "made": {"As–Se": 3}}, "neighbours_Å": "Se 3.36, As 3.38, Se 3.40, Se 3.40, Se 3.50, Se 3.51, Se 3.53, Se 3.55, Se 3.55", "guest's_Bader_charge_e": 0.82, "cell's_moment_μB": 0, "film's_strain_energy_eV": 0.4, "atoms_within_3.6_Å_of_the_guest_xyz": "Se 0.30 -3.26 -0.76; As 3.20 1.06 0.08; Se -3.11 -0.79 1.12; Se 0.49 2.58 -2.16; Se 3.13 -1.16 1.07; Se -2.59 2.22 -0.81; Se -0.19 -3.17 1.54; Se -2.39 -0.20 -2.61; Se -0.96 1.81 2.90"}, "highest_top": {"distance_from_the_lowest_site_Å": 12.5, "film's_bonds_changed_since_then": "none", "neighbours_Å": "Se 3.18, Se 3.20, Se 3.28, Se 3.30, As 3.38, As 3.42", "guest's_Bader_charge_e": 0.81, "cell's_moment_μB": 0, "film's_strain_energy_eV": 1.26, "atoms_within_3.6_Å_of_the_guest_xyz": "Se -1.64 1.31 -2.39; Se -1.64 -1.11 2.51; Se 2.23 -0.37 2.37; Se 1.13 3.10 -0.08; As 1.59 -2.95 -0.46; As -2.25 -1.06 -2.35"}, "hops": [{"top_eV": 1.03, "neighbours_at_the_top_Å": "As 3.21, Se 3.29, Se 3.31, Se 3.33, Se 3.35, As 3.37", "next_site_eV": 0.33, "neighbours_there_Å": "As 3.40, Se 3.42, As 3.49, Se 3.56, Se 3.59, Se 3.68, As 3.77, Se 3.90, As 3.95", "guest_moves_Å": 9.0, "film's_largest_move_Å": 0.5, "lesser_sites_passed": 3}, {"top_eV": 1.18, "neighbours_at_the_top_Å": "Se 3.18, Se 3.20, Se 3.28, Se 3.30, As 3.38, As 3.42", "next_site_eV": 0.27, "neighbours_there_Å": "As 3.31, Se 3.31, As 3.35, Se 3.49, Se 3.55, Se 3.66, Se 3.74, Se 3.77, Se 3.86", "guest_moves_Å": 5.7, "film's_largest_move_Å": 1.4, "lesser_sites_passed": 1}], "film's_bonds_changed_at_the_end": "none", "lasting_change_in_the_film_eV": 0.0}}, "cell 2": {"search": "344 pulls and 10 bands met 98 sites and 31 converged saddles, in 17,765 force calls, of which the last 3,840 gained little or nothing.", "barrier_eV": {"r²SCAN": 0.96, "r²SCAN+rVV10": 0.97, "PBEsol": 0.87, "HSE06": 0.91, "DD-PBE0": 0.93}, "r²SCAN": {"lowest_site": {"film's_bonds_changed": {"broken": {"As–Se": 4}, "made": {"As–Se": 6}}, "neighbours_Å": "Se 3.31, Se 3.44, Se 3.51, Se 3.53, As 3.55, Se 3.69, Se 3.72, Se 3.76, Se 3.85", "guest's_Bader_charge_e": 0.83, "cell's_moment_μB": 0, "film's_strain_energy_eV": 0.19, "atoms_within_3.6_Å_of_the_guest_xyz": "Se -2.86 -0.28 -1.63; Se 1.33 1.56 -2.76; Se 2.20 -2.34 1.41; Se 3.19 1.36 0.66; As 1.72 1.84 2.51"}, "highest_top": {"distance_from_the_lowest_site_Å": 5.5, "film's_bonds_changed_since_then": {"broken": {"As–Se": 2}, "made": {"As–Se": 1}}, "neighbours_Å": "Se 3.17, Se 3.26, Se 3.30, Se 3.32, Se 3.36, Se 3.37, Se 3.39, As 3.72", "guest's_Bader_charge_e": 0.8, "cell's_moment_μB": 0, "film's_strain_energy_eV": 0.8, "atoms_within_3.6_Å_of_the_guest_xyz": "Se 2.85 -1.16 0.75; Se -2.83 -0.41 1.56; Se -2.28 1.95 -1.37; Se 1.51 2.64 -1.34; Se 1.28 -2.99 0.82; Se -0.91 -2.39 -2.20; Se -0.84 2.89 1.57"}, "hops": [{"top_eV": 0.5, "top_is": "the highest point of a pull or a band, as no saddle converged", "neighbours_at_the_top_Å": "Se 3.22, Se 3.25, Se 3.31, Se 3.36, Se 3.43, Se 3.53, As 3.60, Se 3.85", "next_site_eV": 0.35, "neighbours_there_Å": "Se 3.20, Se 3.30, Se 3.37, Se 3.39, Se 3.40, Se 3.42, Se 3.60, Se 3.74", "guest_moves_Å": 1.9, "film's_largest_move_Å": 2.2}, {"top_eV": 0.92, "neighbours_at_the_top_Å": "Se 3.22, Se 3.26, Se 3.27, Se 3.37, Se 3.44, Se 3.86", "next_site_eV": 0.82, "neighbours_there_Å": "Se 3.24, Se 3.28, Se 3.38, Se 3.40, Se 3.58, As 3.60, Se 3.66, Se 3.90", "guest_moves_Å": 3.3, "film's_largest_move_Å": 2.8}, {"top_eV": 0.96, "neighbours_at_the_top_Å": "Se 3.17, Se 3.26, Se 3.30, Se 3.32, Se 3.36, Se 3.37, Se 3.39, As 3.72", "next_site_eV": 0.07, "neighbours_there_Å": "Se 3.42, Se 3.42, Se 3.46, Se 3.46, Se 3.54, Se 3.56, Se 3.62, As 3.65, Se 3.70, As 3.84, Se 3.96", "guest_moves_Å": 3.7, "film's_largest_move_Å": 3.2}, {"top_eV": 0.78, "neighbours_at_the_top_Å": "Se 3.19, Se 3.34, Se 3.35, As 3.41, As 3.59, As 3.69, Se 3.93", "next_site_eV": 0.66, "neighbours_there_Å": "Se 3.44, Se 3.52, Se 3.54, Se 3.63, As 3.67, Se 3.75, Se 3.80, Se 3.81", "guest_moves_Å": 3.9, "film's_largest_move_Å": 2.1, "lesser_sites_passed": 2}, {"top_eV": 0.78, "neighbours_at_the_top_Å": "Se 3.23, Se 3.25, Se 3.27, Se 3.46, Se 3.55, Se 3.87", "next_site_eV": 0.64, "neighbours_there_Å": "Se 3.21, Se 3.28, Se 3.34, Se 3.41, Se 3.45, Se 3.50, Se 3.56, As 3.71, Se 3.71", "guest_moves_Å": 3.3, "film's_largest_move_Å": 2.2, "lesser_sites_passed": 1}], "film's_bonds_changed_at_the_end": {"broken": {"As–Se": 5}, "made": {"As–Se": 4}}, "lasting_change_in_the_film_eV": 0.06}}}, "doubts": ["Some of these results are doubtful; see the notes after them."], "notes_on_the_results": {"doubts": ["At the lowest site in cell 2, the guest binds to or undoes a flaw of the cell's own (Se with 1 bonds, Se with 3 bonds), which may hold some of the charge, and may be rarer in a real film."]}, "run_times": ["further relaxations at one charge, in r²SCAN at the searches' cutoff, in our DFT code, 2 runs (106 atoms): 68 to 70 s each on one H100.", "a stretch of the search for hops, in r²SCAN at the searches' cutoff, in our DFT code, 2 runs (106 atoms): 571 to 1,773 s each on one H100.", "bands that could complete a lower chain, in r²SCAN at the searches' cutoff, in our DFT code (106 atoms): 65 s on one H100.", "single points in r²SCAN, with the search for lower states, in our DFT code, 7 runs (105 to 106 atoms): 429 to 1,372 s each on 8 vCPUs (AMD EPYC 9755).", "single points in r²SCAN, then r²SCAN+rVV10, then PBEsol, with the search for lower states, in our DFT code, 6 runs (106 atoms): 270 to 646 s each on 8 vCPUs (AMD EPYC 9755).", "single points in HSE06, then DD-PBE0, with the search for lower states, in our DFT code, 6 runs (106 atoms): 27 to 56 s each on one H100.", "relaxations of the film with the guest taken out, in r²SCAN at the searches' cutoff, in our DFT code, 2 runs (105 atoms): 366 to 455 s each on 4 vCPUs (AMD EPYC 9755)."]}